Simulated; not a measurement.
{"formula": "BiTa7O19", "space_group": "P-6c2", "property": "phonon spectrum", "method": {"name": "harmonic phonons by finite displacements in r²SCAN", "program": "The DFT code for the forces and phonopy 4.13 for the interpolation, with our own scripts for the force constants and sums", "known_error": "In our tests of r²SCAN on insulators without moments, the highest optical frequency at Γ, without any longitudinal shift, was typically 1.3% from the measured one (91 crystals) and the entropy at 298 K 1.2% (62), with nine in ten within about 6 and 4%, but one soft polar mode was 30% too low."}, "notes": ["The force constants are from frozen waves at 4 distinct wavevectors, on a superlattice that is at least 12 Å across.", "The LO–TO splitting is from Born charges and ε∞ found by perturbation theory with r²SCAN.", "The sums over the modes are given whether or not the crystal survives to each temperature, and leave out anharmonicity and thermal expansion.", "An instability between the calculated wavevectors could be missed, as could a weak one to a uniform strain.", "The Debye temperature is that of a Debye spectrum with the same mean frequency, and can lie far from the usual one, which rests on the sound waves.", "The dispersion's lines are in the reciprocal axes of the conventional cell, and run from Γ up to the wave that doubles the primitive cell. A point with * is interpolated, which is least sure for the lowest branches, and can make a real mode imaginary. At ζ = 0 the longitudinal modes have their shift for that direction. Only the lowest and the highest modes are listed, and … stands for the rest.", "The vibrations are calculated without spin–orbit coupling, which can shift them with such heavy atoms.", "The remaining notes are on the crystal's structure and ground state.", "With spin–orbit coupling a gap in r²SCAN is usually too narrow, so it needn't be nearer the real one than the gap without."], "caution": "The crystal's structure or ground state is in some doubt; see the notes after the results.", "structure": {"cell": {"a": 6.226, "c": 20.055}, "sites": [["Bi", "2a", 0, 0, 0], ["Ta", "2c", "1/3", "2/3", 0], ["Ta", "12l", 0.0266, 0.3341, 0.1564], ["O", "4g", 0, 0, 0.134], ["O", "4h", "1/3", "2/3", 0.1669], ["O", "6k", 0.0437, 0.2922, 0.25], ["O", "12l", 0.0991, 0.3832, 0.0571], ["O", "12l", 0.4209, 0.0875, 0.6537]], "relaxed_in": "r²SCAN", "starting_structure": "a measured one from the Crystallography Open Database"}, "values": {"has_imaginary_modes": false, "highest_frequency_cm-1": 992, "optical_frequencies_at_gamma_cm-1": [41, 41, 46, 46, 50, 52, 55, 55, 56, 56, 66, 66, 90, 90, 94, 122, 130, 130, 135, 135, 152, 152, 154, 154, 154, 154, 158, 160, 160, 160, 164, 164, 165, 172, 174, 174, 176, 176, 182, 182, 186, 191, 197, 200, 202, 202, 217, 217, 217, 218, 220, 220, 222, 226, 229, 239, 240, 240, 241, 256, 256, 260, 267, 267, 275, 275, 285, 285, 292, 293, 293, 304, 304, 304, 310, 310, 310, 312, 319, 321, 321, 323, 323, 325, 325, 327, 345, 349, 349, 349, 356, 356, 357, 357, 365, 375, 375, 384, 384, 394, 394, 407, 412, 413, 428, 433, 450, 466, 466, 470, 471, 477, 479, 479, 480, 492, 492, 493, 493, 513, 524, 524, 555, 556, 556, 558, 573, 573, 611, 611, 625, 626, 630, 632, 652, 652, 654, 654, 675, 675, 679, 679, 701, 701, 706, 706, 738, 840, 841, 880, 880, 881, 881, 920, 920, 922, 922, 930, 992], "frequencies_at_zone_boundary_cm-1": {"A": [24, 24, 24, 24, 48, 48, 54, 54, 54, 54, 59, 59, 59, 59, 62, 62, 107, 107, 107, 107, 144, 144, 147, 147, 147, 147, 157, 157, 157, 157, 158, 158, 166, 166, 169, 169, 169, 169, 179, 179, 179, 179, 188, 188, 197, 197, 206, 206, 206, 206, 215, 215, 221, 221, 229, 229, 233, 233, 233, 233, 240, 240, 262, 262, 262, 262, 279, 279, 279, 279, 297, 297, 299, 299, 299, 299, 308, 308, 318, 318, 318, 318, 321, 321, 323, 323, 323, 323, 347, 347, 349, 349, 349, 349, 369, 369, 369, 369, 383, 383, 389, 389, 389, 389, 412, 412, 428, 428, 443, 443, 471, 471, 473, 473, 473, 473, 479, 479, 492, 492, 492, 492, 534, 534, 534, 534, 557, 557, 598, 598, 598, 598, 625, 625, 631, 631, 653, 653, 653, 653, 677, 677, 677, 677, 704, 704, 704, 704, 738, 738, 840, 840, 881, 881, 881, 881, 921, 921, 921, 921, 992, 992], "M": [34, 39, 40, 40, 50, 50, 53, 56, 62, 63, 70, 80, 87, 88, 89, 89, 90, 111, 117, 119, 119, 123, 123, 125, 125, 134, 134, 147, 147, 153, 162, 162, 162, 164, 165, 174, 179, 180, 180, 184, 186, 186, 189, 198, 201, 204, 206, 211, 213, 220, 222, 223, 227, 227, 232, 233, 235, 238, 240, 248, 249, 250, 253, 258, 261, 261, 262, 271, 273, 274, 275, 276, 277, 283, 284, 294, 296, 297, 301, 304, 305, 306, 309, 311, 317, 321, 324, 326, 326, 327, 338, 344, 346, 349, 354, 369, 370, 371, 376, 378, 386, 395, 405, 406, 414, 417, 433, 445, 450, 451, 458, 461, 463, 470, 471, 491, 499, 514, 515, 522, 525, 537, 546, 551, 565, 566, 568, 579, 600, 605, 605, 608, 612, 617, 644, 650, 651, 654, 663, 667, 671, 672, 699, 703, 720, 721, 728, 728, 765, 773, 809, 813, 847, 853, 878, 878, 881, 890, 908, 911, 934, 943], "L": [36, 36, 41, 41, 51, 51, 53, 53, 61, 61, 84, 84, 87, 87, 92, 92, 96, 96, 104, 104, 120, 120, 124, 124, 134, 134, 145, 145, 151, 151, 159, 159, 164, 164, 170, 170, 176, 176, 184, 184, 185, 185, 195, 195, 201, 201, 211, 211, 218, 218, 223, 223, 228, 228, 232, 232, 234, 234, 244, 244, 251, 251, 257, 257, 261, 261, 266, 266, 272, 272, 273, 273, 283, 283, 291, 291, 294, 294, 303, 303, 306, 306, 312, 312, 315, 315, 324, 324, 331, 331, 340, 340, 346, 346, 362, 362, 371, 371, 376, 376, 392, 392, 408, 408, 411, 411, 442, 442, 449, 449, 457, 457, 468, 468, 486, 486, 502, 502, 521, 521, 532, 532, 548, 548, 553, 553, 588, 588, 601, 601, 606, 606, 614, 614, 646, 646, 652, 652, 666, 666, 671, 671, 701, 701, 720, 720, 728, 728, 769, 769, 812, 812, 850, 850, 878, 878, 886, 886, 909, 909, 939, 939]}, "dispersion_cm-1": {"(ζ, 0, 0)": {"ζ = 0": [0, 0, 0, 41, 41, 46, 46, 50, 52, 55, 55, 56, 56, 66, 68, 90, 90, 94, 122, 130, 130, 135, "…", 905, 920, 920, 922, 922, 930, 992], "ζ = 1/4*": [34, 39, 48, 48, 50, 51, 58, 59, 60, 64, 72, 74, 74, 78, 78, 89, "…", 899, 916, 918, 936, 955], "ζ = 1/2": [34, 39, 40, 40, 50, 50, 53, 56, 62, 63, 70, 80, 87, 88, 89, "…", 890, 908, 911, 934, 943]}, "(ζ, ζ, 0)": {"ζ = 0": [0, 0, 0, 41, 41, 46, 46, 50, 52, 55, 55, 56, 56, 66, 68, 90, 90, 94, 122, 130, 130, 135, "…", 905, 920, 920, 922, 922, 930, 992], "ζ = 1/3*": [22, 28, 30, 33, 43, 43, 45, 46, 49, 56, 62, 63, 65, 68, 70, "…", 877, 915, 917, 926, 933], "ζ = 1/2": [34, 39, 40, 40, 50, 50, 53, 56, 62, 63, 70, 80, 87, 88, 89, "…", 890, 908, 911, 934, 943]}, "(0, 0, ζ)": {"ζ = 0": [0, 0, 0, 41, 41, 46, 46, 52, 55, 55, 55, 56, 56, 66, 66, 90, 90, 94, 122, 130, 130, 135, 135, 152, 152, 154, 154, "…", 881, 881, 920, 920, 922, 922, 992, 992], "ζ = 1/4*": [12, 12, 27, 34, 34, 51, 51, 51, 56, 56, 56, 56, 56, 64, 64, 81, 95, 95, 120, 120, 131, 141, 141, 150, 150, "…", 880, 880, 881, 881, 921, 921, 921, 921, 992, 992], "ζ = 1/2": [24, 24, 24, 24, 48, 48, 54, 54, 54, 54, 59, 59, 59, 59, 62, 62, 107, 107, 107, 107, 144, 144, 147, 147, 147, 147, 157, 157, 157, 157, 158, 158, 166, 166, 169, 169, 169, 169, 179, 179, 179, 179, 188, 188, 197, 197, "…", 738, 738, 840, 840, 881, 881, 881, 881, 921, 921, 921, 921, 992, 992]}}, "density_of_states": {"bin_width_cm-1": 50, "percent_of_modes": [3, 8, 7, 9, 11, 10, 10, 5, 4, 5, 4, 4, 4, 5, 3, 1, 1, 3, 3, 0]}, "mean_frequency_cm-1": 369, "mean_frequency_by_element_cm-1": {"Bi": 79, "Ta": 179, "O": 455}, "debye_temperature_of_the_mean_frequency_K": 708, "widest_gap_cm-1": 24, "branch_groups": [{"branches": 150, "range_cm-1": [0, 775], "kinetic_energy_percent": {"O": 68, "Ta": 28}}, {"branches": 2, "range_cm-1": [799, 841], "kinetic_energy_percent": {"O": 98}}, {"branches": 10, "range_cm-1": [847, 992], "kinetic_energy_percent": {"O": 98}}], "zero_point_energy_meV_per_atom": 68.7, "vibrational_free_energy_meV_per_atom": {"50 K": 68, "100 K": 66, "200 K": 56, "298 K": 39, "600 K": -51, "1000 K": -224}, "vibrational_entropy_J_per_K_mol_atoms": {"50 K": 2.0, "100 K": 5.8, "200 K": 13.8, "298 K": 20.5, "600 K": 35.3, "1000 K": 47.4}, "isochoric_heat_capacity_J_per_K_mol_atoms": {"50 K": 3.3, "100 K": 8.1, "200 K": 15.0, "298 K": 18.8, "600 K": 22.9, "1000 K": 24.2}, "isochoric_specific_heat_at_298_K_J_per_g_K": 0.285, "mean_on_site_force_constant_N_per_m": {"Bi": 132, "Ta": 483, "O": 242}, "rms_displacement_along_one_axis_at_298_K_Å": {"Bi": 0.106, "Ta": 0.068, "O": 0.087}, "rms_displacement_along_one_axis_at_0_K_Å": {"Bi": 0.037, "Ta": 0.028, "O": 0.056}, "rms_displacement_by_axis_at_298_K_Å": {"Bi": {"c": 0.121, "perpendicular to c": 0.097}, "Ta": {"c": 0.06, "perpendicular to c": 0.072}, "O": {"c": 0.083, "perpendicular to c": 0.088}}}, "ground_state": {"method": "r²SCAN", "program": "dft", "energy_above_hull_meV_per_atom": 0, "magnetic_order": "none"}, "notes_on_the_results": {"notes": ["The optical frequencies at Γ are without the shift of the longitudinal modes, which takes none above the highest.", "The zone's boundary is listed only where a wave doubles the cell. The softest mode there has 72% of its kinetic energy on Ta, 15% on O and 13% on Bi, and moves the atoms mostly perpendicular to c.", "The remaining notes are on the crystal's structure and ground state.", "The ground state's band edges weren't searched for again with spin–orbit coupling, so its gap with that may be too wide.", "Without spin–orbit coupling, a wide gap in r²SCAN of an oxide of Bi is typically within about 10% of the measured edge of absorption."]}, "run_times": {"this_property": ["r²SCAN single point (54 atoms, 32 k-points): 63 s on 4 vCPUs (AMD EPYC).", "r²SCAN single point, 128 runs: from 32 s (54 atoms, 32 k-points) to 2.6 min (108 atoms, 16 k-points) on 16 vCPUs, summing to 2.8 h.", "r²SCAN DFPT permittivity and Born charges with their ground state (54 atoms, 32 k-points, further k-points of its own for the field's response): 81 s on 16 vCPUs (AMD EPYC).", "phonopy, phonon spectrum and thermal properties from given force constants (54 atoms): 14 s on 4 vCPUs (AMD EPYC).", "phonopy, phonon density of states from given force constants (54 atoms): 5 s on 4 vCPUs (AMD EPYC).", "phonopy, phonon dispersion from given force constants (54 atoms): 3 s on 4 vCPUs (AMD EPYC).", "Together these used 45 vCPU-hours."]}}